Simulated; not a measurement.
{"formula": "MnAmI6", "space_group": "C2/m", "property": "magnetic ordering temperature, exchange couplings and magnons", "method": {"name": "r²SCAN linear response, with a classical Monte Carlo", "program": "The DFT code and UppASD 6.0.2", "known_error": "For each of ten metals of 3d elements in our tests, it gave too high an ordering temperature, by a factor of up to two, and for SrFeO₃ by four."}, "notes": ["These values belong to the calculated collinear order, which may well not be the real one, and another order would have others.", "The spins are turned slightly, with all the electrons free to relax, and the energy is mapped on E = −Σ J e·e over pairs of unit vectors, so a positive J favours parallel spins.", "The response is on a k-mesh of 144 points, with 172 empty bands and a smearing of 0.1 eV.", "The response leaves out the U with which the crystal was relaxed.", "The Curie–Weiss temperature is much rougher than an ordering temperature, and can have the wrong sign where couplings compete.", "The remaining notes are on the crystal's structure and ground state.", "Nearly all the compounds of Am from which the hull is built are copies of like elements' compounds, so a missing competing phase is likelier than usual.", "A partly filled 5f shell has several states in r²SCAN, and a calculation can end in one that is up to 0.1 eV per atom above the lowest, with another gap and another ranking of the magnetic orders. In our tests against measurement, r²SCAN bound trivalent americium too weakly, by about 0.8 eV for each Am atom, and tetravalent by 0.4. So it can make americium divalent where it really isn't.", "The ground state's moments on americium are the spins alone, without the orbital moments that spin–orbit coupling brings. In trivalent americium, the usual kind, the orbital moment cancels the spin, so americium may really have no moment.", "r²SCAN puts the filled 5f levels of americium too high and the empty ones too low, which can close a gap.", "r²SCAN+U+rVV10 can choose the wrong magnetic order, or give one to a crystal that really has none."], "caution": "Some of these results are doubtful; see the notes after them.", "structure": {"cell": {"a": 7.089, "b": 12.276, "c": 7.342, "beta": 90.17}, "sites": [["Mn", "2a", 0, 0, 0], ["Am", "2c", 0, 0, 0.5], ["I", "4i", 0.3283, 0, 0.7658], ["I", "8j", 0.1641, 0.164, 0.2347]], "relaxed_in": "r²SCAN+U+rVV10 (U = 1.7 eV on Mn)", "starting_structure": "a guess, made by putting other elements into another crystal's structure, with its cell estimated from like compounds, by learned potentials and a fit to DFT's volumes"}, "values": {"neel_temperature_K": null}, "ground_state": {"method": "r²SCAN+U+rVV10", "program": "dft", "energy_above_hull_meV_per_atom": 93, "magnetic_order": "antiferromagnetic"}, "notes_on_the_results": {"notes": ["Because of the f moments of Am, none of the figures below is given as a value.", "An oxide or a halide without a gap is often a false metal, whose couplings can be far from the real crystal's.", "In this calculation it is a metal. Its spins are Mn 4.51 and Am 5.53 μB, with what they induce around them. Spin–orbit coupling is left out, and the functional describes the f moments of Am badly, so what follows may be far from the truth.", "The chief couplings in meV, each with the first atom's number of such neighbours and how their spins lie: Mn–Am +19.7 (2 at 3.67 Å, parallel), −0.6 (4 at 7.98 Å, opposed), +0.5 (6 at 7.98 Å, 67% opposed), −0.1 (2 at 7.98 Å, parallel); Am–Am −1.1 (4 at 7.09 Å, opposed), +0.1 (2 at 7.09 Å, parallel). They are chosen by strength, number and nearness, and the strongest left out is Mn–Mn −1.0 (2 at 7.34 Å, parallel).", "All of one atom's couplings add up to: Mn +37.2, Am +44.3 meV. In such a sum each counts as positive where it favours this order. The model fades them out between 7 and 14 Å, and each sum is of the faded ones, though the chief couplings are given whole. Pairs that the crystal's symmetry relates have different couplings in this order, which no Heisenberg model on a rigid lattice would give. One cause may be that the order strains the cell, so that the pairs' lengths differ from those listed by up to 0.02 Å. The couplings are therefore averaged for all but the magnons, and then add up to: Mn +36.6, Am +40.4 meV. In the model, parallel spins lie 0.63 meV per spin above this order, with the structure held.", "Cooled in UppASD, the model ends in a spiral or canted state, 0.09 meV per spin below this order. That gain is 0.5% of the cooled state's energy. In that state the Mn–Am pairs at 7.98 Å that are opposed in this order have a mean cosine of −0.50, and the Mn–Am pairs at 7.98 Å that are parallel in this order have a mean cosine of 0.00.", "In a classical Monte Carlo (UppASD) the cooled state orders at 25 K, against 149 K in mean field. That state isn't the collinear order that was calculated, but is nearly level with it and has no net moment either. In one direction its order has next to no stiffness, since its layers or chains are hardly coupled or since couplings cancel, and a lone layer or chain of such spins never quite orders. So the Monte Carlo's figure is only an estimate: the temperature at which the order spreads across the finite sample that was simulated, or across one of its layers. Whether and where the real crystal orders would depend on its anisotropy and on quantum fluctuations, which are left out. The Curie–Weiss temperature is +139 K.", "The remaining notes are on the crystal's structure and ground state.", "The crystal's structure is within 0.1 Å of space group P-31m.", "In its magnetic order, a distortion strains the crystal by up to 0.3%, which is averaged out in the structure that is given.", "The crystal comes out as a metal with its U, which suits insulators: a U favours moments, and an order of charges or orbitals that would open a gap can be missed."]}, "run_times": {"this_property": ["r²SCAN single point (16 atoms, 24 k-points, spin-polarised, light settings): 71 s on 16 vCPUs (Intel Xeon).", "r²SCAN single point with exchange couplings (16 atoms, 144 k-points, spin-polarised): 66 min on 32 vCPUs (Intel Xeon).", "UppASD, classical Heisenberg Monte Carlo temperature scan with the model's ground state and spin waves (4 spins and 132 couplings per cell, supercells of some thousands of spins): 87 s on 16 vCPUs (AMD EPYC).", "Together these used 36 vCPU-hours."]}}